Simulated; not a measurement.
{"material": "amorphous In₂O₃", "defect": "Fe in place of In", "method": "These results are calculated by density functional theory, in the hybrid HSE06 unless a key names another functional. The film is modelled by 6 periodic cells, with no surface, which were chosen from 8 for a low energy and a wide gap. First the learned potential PET-MAD-S 1.6 quenched them from the melt at about 60 K/ps, with springs to keep hot anions from pairing. r²SCAN then aged each by keeping whichever of over 100 local disturbances lowered it, and r²SCAN+rVV10 relaxed it to zero stress. Plain r²SCAN then relaxed its atoms once more. Each site is a random In atom of a cell. The film only relaxes about the defect, and isn't melted or annealed with it, so an impurity that was there during growth may be bonded otherwise. Our plane-wave PAW DFT code relaxed each charge at fixed volume and spin, first in r²SCAN (500 eV) from distorted starts and from the neighbouring charges' structures, and then in HSE06 (450 eV) from the best of those, at the k-point (¼, ¼, ¼), with Γ too for the band edges. Spin–orbit coupling and zero-point motion are left out. Charged cells have Kumagai and Oba's correction, and vertical levels that of Gake et al., both in our own code, with the film's dielectric constants from perturbation theory in r²SCAN, at Γ in one to three of its cells.", "known_error": "In our tests, mostly on vacancies, H and main-group guests in oxides and nitrides, a site's thermodynamic level in HSE06 moved by 0.05 eV in VASP at the same structures (root mean square), by 0.2 in a cell four times as large, and by 0.2 with 60% more starts, which moved a mean of six sites by 0.1. Most hardly moved, and a few by 1 eV or more. Those starts moved HSE06's vertical levels by 0.4 eV, and formation energies in both HSE06 and r²SCAN by 0.2, apart from two sites in Si₃N₄. Where we compared them, HSE06's gaps of such cells lay from about 1.5 eV under measured ones (SiO₂ and AlN) to about 1 over (Nb₂O₅), so whether a level near an edge is in a real film's gap isn't settled.", "check_against_measurements": "In HSE06, eleven vertical levels in amorphous oxides were 0.9 eV from measured absorption, photoemission and detrapping energies (root mean square), which misses our bar of 0.6, though an absorption also has the attraction that these leave out. The error in a change was 1.2 eV, against 2.1 for predicting none. HSE06's thermodynamic levels in two silicate glasses failed against redox potentials in melts: under 80% of pairs were in order, and changes were worse than predicting none. A melt compensates each charge and these cells don't, and the errors follow the defect's charge, by about 1 eV for each unit.", "definitions": "A level is the Fermi level at which two relaxed charges are equal in energy, whatever barrier lies between them. A vertical level keeps the atoms of its first charge, and has no attraction between electron and hole. Each method's edges are its own highest filled and lowest empty levels of the same cell with nothing added. They can be tail states, and they and the film's own traps can lie on the miscoordinated atoms that a fast quench leaves. U is the level at which a charge gains an electron less that at which it loses one. It is given only at sites where every carrier is on or beside the defect, and the spin on the Fe changes in both steps with no bond between anions made or broken, so its mean needn't be the difference of the mean levels. A carrier counts as spread if under about half of it lies in a sphere of 15 atoms' volume. So small a cell can't hold a shallow, hydrogen-like state. A state with no unpaired electron is spin-restricted. Each method has its own state of each charge, which is the lowest that it found, except that one with a spread carrier has to be 0.7 eV lower to count, and one with a carrier trapped elsewhere 0.5 eV. Charges that weren't tried can be lower, as the film itself can trap further carriers. A bond is any contact within 0.45 Å of the covalent radii's sum that no third atom bridges at over 80°. Formation energies have the Fermi level at the method's own valence edge, and exchange atoms with bcc Fe and tetragonal In. They leave out what the glass itself gained, where undoing the defect shows a gain. If the Fe held all the change, its formal valence would be the charge plus 3. An atom's spin or share is that in its Voronoi cell.", "charges_tried": ["+1", "0", "−1", "−2"], "site": "3 of 6", "place_angstrom": [2.17, 9.01, 7.15], "bonds_of_the_In_that_was_there_in_r2scan": "O at 2.03, O at 2.05, O at 2.10, O at 2.16, O at 2.35, O at 2.36 Å", "the_host_cells_atoms_by_number_of_bonds_in_r2scan": {"In": {"5": 12, "6": 27, "7": 3}, "O": {"3": 9, "4": 54}}, "structure_before_relaxing_made_from_the_r2scan_host": {"lattice_angstrom": [[11.157, -0.24, 0.018], [-0.244, 11.034, -0.193], [0.017, -0.194, 11.084]], "positions_angstrom": {"In1": [0.47, 8.95, 3.51], "In2": [3.55, 8.64, 10.26], "In3": [1.09, 5.48, 7.4], "In4": [9.21, 4.5, 9.95], "In5": [7.95, 6.46, 6.85], "In6": [1.01, 10.67, 9.83], "In7": [0.74, 6.39, 1.38], "In8": [0.86, 4.03, 4.41], "In9": [8.56, 1.21, 9.35], "In10": [11.67, 1.39, 7.48], "In11": [6.11, 6.5, 10.21], "In12": [6.25, 3.25, 8.93], "In13": [3.61, 3.58, 2.26], "In14": [5.99, 6.28, 3.59], "In15": [4.14, 3.35, 5.49], "In16": [9.55, 10.64, 0.84], "In17": [5.46, 0.88, 3.47], "In18": [9.49, 3.65, 6.98], "In19": [9.84, 6.18, 4.03], "In20": [6.58, 3.97, 1.04], "In21": [2.51, 0.36, 5.22], "In22": [7.52, 0.49, 6.23], "In23": [6.46, 9.7, 0.56], "In24": [8.75, 7.3, 1.02], "In25": [5.17, 8.95, 5.55], "In26": [7.95, 8.87, 3.91], "In27": [1.12, 2.9, 10.88], "In28": [4.37, 0.89, 0.36], "In29": [7.74, 9.24, 8.67], "In30": [1.61, 0.7, 2.09], "In31": [5.0, 0.0, 8.32], "In32": [10.63, 7.41, 9.22], "In33": [3.22, 5.49, 10.63], "In34": [4.6, 6.03, 7.37], "In35": [2.7, 6.57, 4.72], "In36": [7.37, 3.56, 4.64], "In37": [3.51, 8.71, 2.14], "In38": [9.76, 3.06, 2.04], "In39": [10.11, 0.87, 4.12], "In40": [3.2, 2.87, 8.47], "In41": [10.21, 9.56, 6.38], "O42": [4.48, 7.74, 3.77], "O43": [10.48, 7.41, 2.28], "O44": [2.34, 7.29, 11.41], "O45": [11.59, 2.15, 3.17], "O46": [0.45, 10.48, 7.79], "O47": [2.77, 2.06, 6.6], "O48": [2.87, 4.49, 3.97], "O49": [7.67, 5.64, 0.16], "O50": [9.03, -0.25, 7.83], "O51": [0.63, 6.06, 5.23], "O52": [3.76, 10.48, 6.22], "O53": [8.0, 10.67, 10.46], "O54": [8.98, 1.17, 2.35], "O55": [1.64, 1.67, 9.26], "O56": [5.71, 4.85, 5.12], "O57": [0.26, 1.12, 0.41], "O58": [8.79, 10.46, 4.99], "O59": [6.82, 1.4, 8.03], "O60": [1.27, 7.44, 8.21], "O61": [9.19, 7.98, 7.71], "O62": [7.86, 4.43, 8.14], "O63": [9.8, 8.12, 4.79], "O64": [3.57, 1.82, 3.9], "O65": [5.04, 8.04, 0.63], "O66": [2.92, 9.96, 8.8], "O67": [5.2, 10.19, 10.09], "O68": [8.83, 2.22, 5.49], "O69": [5.4, 2.26, 1.7], "O70": [1.91, 7.46, 2.98], "O71": [3.68, 7.68, 6.34], "O72": [5.12, 5.07, 2.12], "O73": [2.73, 2.16, 1.0], "O74": [2.94, 5.16, 6.44], "O75": [2.05, 4.72, 1.01], "O76": [7.92, 3.87, 2.69], "O77": [4.59, 1.72, 9.54], "O78": [6.85, 7.59, 5.31], "O79": [4.83, 3.87, 7.57], "O80": [2.47, 10.46, 0.33], "O81": [7.9, 6.83, 2.96], "O82": [4.1, 6.83, 9.28], "O83": [-0.35, 10.62, 2.59], "O84": [10.3, 5.34, 8.24], "O85": [6.23, 9.78, 7.26], "O86": [6.24, 10.34, 4.36], "O87": [10.07, 2.36, 8.57], "O88": [10.81, 4.73, 2.88], "O89": [7.68, 2.82, 10.48], "O90": [2.0, 4.4, 9.26], "O91": [10.4, 3.61, 0.18], "O92": [8.73, 5.08, 5.48], "O93": [10.6, 9.11, 10.46], "O94": [0.36, 3.59, 6.43], "O95": [6.38, 6.82, 8.09], "O96": [7.57, 8.02, 10.38], "O97": [6.04, 2.02, 5.14], "O98": [8.12, 9.28, 1.8], "O99": [5.14, -0.52, 1.96], "O100": [1.11, 9.32, 5.44], "O101": [5.18, 4.52, 10.42], "O102": [0.42, 0.77, 5.58], "O103": [10.32, 6.18, 10.9], "O104": [2.32, 10.29, 3.16], "Fe105": [2.17, 9.01, 7.15]}}, "gap_in_hse06_ev": 2.2, "gap_in_r2scan_ev": 1.2, "levels": [{"charges": "+1/0", "above_valence_edge_in_hse06_ev": 1.4, "below_conduction_edge_in_hse06_ev": 0.8, "above_valence_edge_in_r2scan_ev": 1.32}, {"charges": "0/−1", "above_valence_edge_in_hse06_ev": null, "below_conduction_edge_in_hse06_ev": null, "notes_on_hse06": ["Here there is no value, as a carrier is spread over the cell at charge −1."]}, {"charges": "−1/−2", "above_valence_edge_in_hse06_ev": null, "below_conduction_edge_in_hse06_ev": null, "notes_on_hse06": ["Here there is no value, as a carrier is spread over the cell at charge −1 and −2."]}], "vertical_levels": [{"from_charge": "+1", "to_charge": "0", "above_valence_edge_in_hse06_ev": 2.79, "below_conduction_edge_in_hse06_ev": -0.59, "notes_on_hse06": ["Here it lies within the conduction band."]}, {"from_charge": "0", "to_charge": "+1", "above_valence_edge_in_hse06_ev": 0.28, "below_conduction_edge_in_hse06_ev": 1.92}], "gained_by_the_glass_itself_in_hse06_ev": 0.07, "gained_by_the_glass_itself_in_r2scan_ev": 0.03, "states_in_hse06": [{"charge": "+1", "unpaired_electrons": 4, "carriers": "on or beside the defect", "lowest_of_the_charges_tried_at_fermi_levels": "below 1.40 eV", "formation_energy_in_r2scan_ev": -1.06, "correction_included_in_hse06_ev": 0.05, "bonds_of_the_added_Fe": "O at 1.82, O at 1.83, O at 1.86, O at 1.86, O at 1.93 Å", "atoms_with_most_spin": [{"atom": "Fe105", "spin": 3.51}, {"atom": "O60", "spin": 0.2, "from_the_added_atom_angstrom": 1.9, "bonds": "Fe at 1.93, In at 2.08, In at 2.10 Å"}, {"atom": "O100", "spin": 0.11, "from_the_added_atom_angstrom": 1.8, "bonds": "Fe at 1.82, In at 2.23, In at 2.25 Å"}], "other_minima": [{"uncorrected_energy_over_this_in_hse06_ev": 0.5, "unpaired_electrons": 2}], "unpaired_electrons_tried_in_either_method": [0, 2, 4], "starts": {"HSE06": 2, "r²SCAN": 12}, "largest_force_ev_per_angstrom": 0.03, "relaxed_positions_of_atoms_that_moved_over_0.15_angstrom": {"In2": [3.42, 8.54, 10.36], "In6": [0.97, 10.55, 9.74], "In10": [11.31, 1.34, 7.45], "In15": [4.19, 3.52, 5.42], "In21": [2.71, 0.5, 5.27], "In22": [7.45, 0.6, 6.14], "In25": [5.27, 9.01, 5.69], "In29": [8.04, 9.3, 8.8], "In31": [5.09, -0.14, 8.37], "In32": [10.84, 7.29, 9.22], "In33": [3.14, 5.37, 10.53], "In34": [4.52, 6.1, 7.48], "In35": [2.57, 6.77, 4.75], "In37": [3.66, 8.86, 2.39], "In40": [3.16, 2.67, 8.34], "O42": [4.45, 7.75, 4.01], "O44": [1.97, 7.1, 10.98], "O45": [11.65, 2.04, 3.28], "O46": [0.7, 9.78, 7.68], "O47": [2.78, 2.26, 6.39], "O50": [9.61, -0.15, 8.06], "O52": [4.01, 10.7, 6.22], "O55": [1.49, 1.46, 9.06], "O60": [1.41, 7.28, 8.09], "O63": [9.96, 8.2, 4.76], "O64": [3.7, 1.92, 3.86], "O65": [4.86, 8.08, 0.79], "O66": [2.92, 9.68, 8.66], "O70": [2.0, 7.55, 2.82], "O71": [3.75, 7.96, 6.72], "O74": [2.98, 5.37, 6.34], "O82": [4.16, 6.79, 9.43], "O85": [6.52, 9.86, 7.35], "O87": [9.99, 2.52, 8.61], "O90": [2.0, 4.18, 9.19], "O93": [10.5, 9.08, 10.3], "O100": [1.63, 8.69, 5.46], "O102": [0.53, 0.45, 5.71], "Fe105": [2.17, 8.82, 7.2]}}, {"charge": "0", "unpaired_electrons": 5, "carriers": "on or beside the defect", "lowest_of_the_charges_tried_at_fermi_levels": "above 1.40 eV", "formation_energy_in_r2scan_ev": 0.26, "bonds_of_the_added_Fe": "O at 1.89, O at 1.92, O at 1.94, O at 2.05, O at 2.13 Å", "atoms_with_most_spin": [{"atom": "Fe105", "spin": 4.26}, {"atom": "O100", "spin": 0.16, "from_the_added_atom_angstrom": 1.9, "bonds": "Fe at 1.89, In at 2.09, In at 2.27 Å"}, {"atom": "O60", "spin": 0.15, "from_the_added_atom_angstrom": 1.9, "bonds": "Fe at 1.92, In at 2.06, In at 2.13 Å"}, {"atom": "O66", "spin": 0.11, "from_the_added_atom_angstrom": 1.9, "bonds": "Fe at 1.94, In at 2.08, In at 2.25, In at 2.27 Å"}], "unpaired_electrons_tried_in_either_method": [1, 3, 5], "starts": {"HSE06": 1, "r²SCAN": 11}, "largest_force_ev_per_angstrom": 0.006, "relaxed_positions_of_atoms_that_moved_over_0.15_angstrom": {"In2": [3.4, 8.6, 10.33], "In10": [11.73, 1.36, 7.34], "In15": [4.11, 3.52, 5.46], "In21": [2.69, 0.46, 5.21], "In32": [10.77, 7.33, 9.26], "In35": [2.57, 6.88, 4.8], "In37": [3.63, 8.89, 2.34], "In41": [10.1, 9.48, 6.48], "O42": [4.46, 7.76, 3.92], "O44": [1.92, 7.16, 10.94], "O46": [0.55, 10.32, 7.62], "O60": [1.23, 7.47, 7.98], "O64": [3.73, 1.94, 3.96], "O65": [4.83, 8.09, 0.74], "O66": [2.85, 9.8, 8.72], "O70": [1.98, 7.57, 2.8], "O71": [3.72, 7.81, 6.55], "O74": [2.96, 5.3, 6.37], "O87": [10.12, 2.23, 8.45], "O96": [7.43, 8.02, 10.46], "O97": [6.24, 1.97, 5.13], "O100": [1.57, 8.84, 5.33], "O102": [0.56, 0.57, 5.5]}}, {"charge": "−1", "unpaired_electrons": 4, "carriers": "some spread over the cell", "bonds_of_the_added_Fe": "O at 1.89, O at 1.92, O at 1.94, O at 2.05, O at 2.13 Å", "atoms_with_most_spin": [{"atom": "Fe105", "spin": 4.25}, {"atom": "O100", "spin": 0.16, "from_the_added_atom_angstrom": 1.9, "bonds": "Fe at 1.89, In at 2.10, In at 2.27 Å"}, {"atom": "O60", "spin": 0.15, "from_the_added_atom_angstrom": 1.9, "bonds": "Fe at 1.92, In at 2.06, In at 2.13 Å"}, {"atom": "O66", "spin": 0.11, "from_the_added_atom_angstrom": 1.9, "bonds": "Fe at 1.94, In at 2.08, In at 2.25, In at 2.27 Å"}], "unpaired_electrons_tried_in_either_method": [0, 2, 4], "starts": {"HSE06": 2, "r²SCAN": 12}, "largest_force_ev_per_angstrom": 0.019, "relaxed_positions_of_atoms_that_moved_over_0.15_angstrom": {"In2": [3.4, 8.6, 10.33], "In10": [11.72, 1.36, 7.34], "In15": [4.12, 3.52, 5.46], "In21": [2.69, 0.46, 5.21], "In32": [10.77, 7.33, 9.27], "In35": [2.58, 6.87, 4.8], "In37": [3.63, 8.88, 2.34], "In41": [10.1, 9.49, 6.48], "O42": [4.47, 7.76, 3.92], "O44": [1.92, 7.16, 10.94], "O46": [0.56, 10.32, 7.62], "O60": [1.24, 7.47, 7.98], "O64": [3.72, 1.94, 3.95], "O65": [4.84, 8.08, 0.74], "O66": [2.86, 9.8, 8.72], "O70": [1.98, 7.57, 2.8], "O71": [3.72, 7.81, 6.55], "O74": [2.96, 5.3, 6.37], "O87": [10.12, 2.23, 8.46], "O96": [7.44, 8.02, 10.46], "O97": [6.21, 1.99, 5.15], "O100": [1.58, 8.83, 5.33], "O102": [0.55, 0.56, 5.5]}}, {"charge": "−2", "unpaired_electrons": 5, "carriers": "some spread over the cell", "bonds_of_the_added_Fe": "O at 1.89, O at 1.92, O at 1.94, O at 2.05, O at 2.12 Å", "atoms_with_most_spin": [{"atom": "Fe105", "spin": 4.25}, {"atom": "O100", "spin": 0.16, "from_the_added_atom_angstrom": 1.9, "bonds": "Fe at 1.89, In at 2.10, In at 2.27 Å"}, {"atom": "O60", "spin": 0.15, "from_the_added_atom_angstrom": 1.9, "bonds": "Fe at 1.92, In at 2.06, In at 2.14 Å"}, {"atom": "O66", "spin": 0.12, "from_the_added_atom_angstrom": 1.9, "bonds": "Fe at 1.94, In at 2.08, In at 2.25, In at 2.28 Å"}], "unpaired_electrons_tried_in_either_method": [1, 3, 5], "starts": {"HSE06": 2, "r²SCAN": 12}, "largest_force_ev_per_angstrom": 0.028, "relaxed_positions_of_atoms_that_moved_over_0.15_angstrom": {"In2": [3.4, 8.59, 10.33], "In10": [11.73, 1.36, 7.34], "In15": [4.13, 3.51, 5.45], "In21": [2.69, 0.46, 5.2], "In32": [10.77, 7.33, 9.26], "In35": [2.58, 6.86, 4.8], "In37": [3.63, 8.88, 2.33], "In41": [10.1, 9.49, 6.48], "O44": [1.93, 7.15, 10.94], "O46": [0.56, 10.3, 7.62], "O60": [1.24, 7.47, 7.98], "O64": [3.71, 1.94, 3.94], "O65": [4.85, 8.07, 0.73], "O66": [2.86, 9.8, 8.72], "O70": [1.99, 7.56, 2.8], "O71": [3.73, 7.81, 6.56], "O74": [2.96, 5.3, 6.37], "O87": [10.13, 2.23, 8.46], "O97": [6.19, 2.01, 5.16], "O100": [1.58, 8.82, 5.33], "O102": [0.55, 0.56, 5.5]}}]}